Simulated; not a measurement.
{"series": "NH₃ splitting across the bonds of amorphous SiBCN with 8% H", "what_changes": "the bond", "about": "These values are gathered from the members' own records, and the series may have further members that aren't given here. A pair of members is compared in the methods that have both. The methods disagree on it if two put it in opposite orders, each by more than any stated margin, and it's otherwise too close to tell if one is within that margin. Signs are counted likewise. A percentage is null where the mean size is within the margin. Agreement between methods doesn't show that they're right.", "quantities": [{"quantity": "the lowest top over the free gas, in eV", "methods_and_checks": ["Plane-wave PAW DFT in VASP 6.6.1, at Γ, in periodic amorphous cells with no surface, which a learned potential quenched or annealed and DFT relaxed. The learned potential PET-MAD searched the bonds, and r²SCAN+rVV10 repeated a few. The other methods are single points at its structures. A molecule H–Y splits across a bond M–X, to give M–Y and X–H. It reacts, with no second one to help it, and energies have no zero-point term. A top is a path's highest saddle, and its barrier counts from the lowest minimum found before it, inside the film. A lowest value is among the few bonds that DFT repeated, and a typical one is a mean over about three near the potential's median. Energies over the free gas include the strain of making room in a cell of fixed volume, which a surface would spare, and which can outweigh the bonds' own energies in a dense film or for a large molecule. At a metal, Y usually ends among several cations, of which M is only one and needn't be the nearest, so a film's different bonds can give much the same products. In a silicate X may have no second Si, so that the reaction there cuts no bridge between two Si. These reactions missed our thin check against measurements: the lowest energies of reaction were about 1.1 eV (530%) too low, the measured ones lay between our lowest and typical ones, and one of three orders was wrong. In small molecules all four functionals put such tops about 0.2 eV (15%) under CCSD(T)'s, so their agreement doesn't bound the error. A typical value is also unsure by about 0.2 eV (11 to 27%), from the choice of bonds. In films with a metal, a harder search moved values by up to 0.4 eV (about half their size), and a large molecule's typical ones by far more."], "members": [{"member": "B–C", "r²SCAN+rVV10": -0.25, "r²SCAN": 0.01, "rev-vdW-DF2": 0.04, "PBE0-D3(BJ)": -0.44}, {"member": "B–N", "note": "Of the 6 bonds studied, the molecule falls apart with no barrier once it's put there at 1. The lowest start with no barrier lies about 0.5 eV under the free gas, in r²SCAN+rVV10."}, {"member": "Si–C", "note": "M and X stay bonded.", "r²SCAN+rVV10": -0.46, "r²SCAN": -0.2, "rev-vdW-DF2": -0.31, "PBE0-D3(BJ)": -0.5}, {"member": "Si–N", "r²SCAN+rVV10": -0.75, "r²SCAN": -0.49, "rev-vdW-DF2": -0.59, "PBE0-D3(BJ)": -0.74}], "agreement": {"margin": 0.1, "all methods": {"on_each_member's_sign": {"agree": 2, "disagree": 0, "too_close_to_tell": 1}, "on_each_pair's_order": {"agree": 2, "disagree": 0, "too_close_to_tell": 1}}, "r²SCAN against r²SCAN+rVV10": {"on_each_member's_sign": {"agree": 2, "disagree": 0, "too_close_to_tell": 1}, "on_each_pair's_order": {"agree": 3, "disagree": 0}, "mean_difference": 0.26, "mean_absolute_difference_as_percent_of_the_mean_size": 53.4, "mean_absolute_difference_in_changes_between_members_as_percent_of_their_mean_size": 0.0}, "rev-vdW-DF2 against r²SCAN+rVV10": {"on_each_member's_sign": {"agree": 2, "disagree": 0, "too_close_to_tell": 1}, "on_each_pair's_order": {"agree": 3, "disagree": 0}, "mean_difference": 0.2, "mean_absolute_difference_as_percent_of_the_mean_size": 41.1, "mean_absolute_difference_in_changes_between_members_as_percent_of_their_mean_size": 28.0}, "PBE0-D3(BJ) against r²SCAN+rVV10": {"on_each_member's_sign": {"agree": 3, "disagree": 0}, "on_each_pair's_order": {"agree": 2, "disagree": 0, "too_close_to_tell": 1}, "mean_difference": -0.0733, "mean_absolute_difference_as_percent_of_the_mean_size": 16.4, "mean_absolute_difference_in_changes_between_members_as_percent_of_their_mean_size": 40.0}}}, {"quantity": "the barrier at the bond with the lowest top, in eV", "methods_and_checks": ["Plane-wave PAW DFT in VASP 6.6.1, at Γ, in periodic amorphous cells with no surface, which a learned potential quenched or annealed and DFT relaxed. The learned potential PET-MAD searched the bonds, and r²SCAN+rVV10 repeated a few. The other methods are single points at its structures. A molecule H–Y splits across a bond M–X, to give M–Y and X–H. It reacts, with no second one to help it, and energies have no zero-point term. A top is a path's highest saddle, and its barrier counts from the lowest minimum found before it, inside the film. A lowest value is among the few bonds that DFT repeated, and a typical one is a mean over about three near the potential's median. Energies over the free gas include the strain of making room in a cell of fixed volume, which a surface would spare, and which can outweigh the bonds' own energies in a dense film or for a large molecule. At a metal, Y usually ends among several cations, of which M is only one and needn't be the nearest, so a film's different bonds can give much the same products. In a silicate X may have no second Si, so that the reaction there cuts no bridge between two Si. These reactions missed our thin check against measurements: the lowest energies of reaction were about 1.1 eV (530%) too low, the measured ones lay between our lowest and typical ones, and one of three orders was wrong. In small molecules all four functionals put such tops about 0.2 eV (15%) under CCSD(T)'s, so their agreement doesn't bound the error. A typical value is also unsure by about 0.2 eV (11 to 27%), from the choice of bonds. In films with a metal, a harder search moved values by up to 0.4 eV (about half their size), and a large molecule's typical ones by far more."], "members": [{"member": "B–C", "r²SCAN+rVV10": 1.07, "r²SCAN": 1.04, "rev-vdW-DF2": 1.24, "PBE0-D3(BJ)": 1.05}, {"member": "B–N", "note": "Of the 6 bonds studied, the molecule falls apart with no barrier once it's put there at 1."}, {"member": "Si–C", "note": "M and X stay bonded.", "r²SCAN+rVV10": 1.42, "r²SCAN": 1.41, "rev-vdW-DF2": 1.39, "PBE0-D3(BJ)": 1.43}, {"member": "Si–N", "r²SCAN+rVV10": 0.66, "r²SCAN": 0.64, "rev-vdW-DF2": 0.73, "PBE0-D3(BJ)": 0.64}], "agreement": {"margin": 0.1, "all methods": {"on_each_member's_sign": {"agree": 3, "disagree": 0}, "on_each_pair's_order": {"agree": 3, "disagree": 0}}, "r²SCAN against r²SCAN+rVV10": {"on_each_member's_sign": {"agree": 3, "disagree": 0}, "on_each_pair's_order": {"agree": 3, "disagree": 0}, "mean_difference": -0.02, "mean_absolute_difference_as_percent_of_the_mean_size": 1.9, "mean_absolute_difference_in_changes_between_members_as_percent_of_their_mean_size": 2.6}, "rev-vdW-DF2 against r²SCAN+rVV10": {"on_each_member's_sign": {"agree": 3, "disagree": 0}, "on_each_pair's_order": {"agree": 3, "disagree": 0}, "mean_difference": 0.07, "mean_absolute_difference_as_percent_of_the_mean_size": 8.6, "mean_absolute_difference_in_changes_between_members_as_percent_of_their_mean_size": 26.3}, "PBE0-D3(BJ) against r²SCAN+rVV10": {"on_each_member's_sign": {"agree": 3, "disagree": 0}, "on_each_pair's_order": {"agree": 3, "disagree": 0}, "mean_difference": -0.01, "mean_absolute_difference_as_percent_of_the_mean_size": 1.6, "mean_absolute_difference_in_changes_between_members_as_percent_of_their_mean_size": 3.9}}}, {"quantity": "the lowest energy of reaction, in eV", "methods_and_checks": ["Plane-wave PAW DFT in VASP 6.6.1, at Γ, in periodic amorphous cells with no surface, which a learned potential quenched or annealed and DFT relaxed. The learned potential PET-MAD searched the bonds, and r²SCAN+rVV10 repeated a few. The other methods are single points at its structures. A molecule H–Y splits across a bond M–X, to give M–Y and X–H. It reacts, with no second one to help it, and energies have no zero-point term. A top is a path's highest saddle, and its barrier counts from the lowest minimum found before it, inside the film. A lowest value is among the few bonds that DFT repeated, and a typical one is a mean over about three near the potential's median. Energies over the free gas include the strain of making room in a cell of fixed volume, which a surface would spare, and which can outweigh the bonds' own energies in a dense film or for a large molecule. At a metal, Y usually ends among several cations, of which M is only one and needn't be the nearest, so a film's different bonds can give much the same products. In a silicate X may have no second Si, so that the reaction there cuts no bridge between two Si. These reactions missed our thin check against measurements: the lowest energies of reaction were about 1.1 eV (530%) too low, the measured ones lay between our lowest and typical ones, and one of three orders was wrong. In small molecules all four functionals put such tops about 0.2 eV (15%) under CCSD(T)'s, so their agreement doesn't bound the error. A typical value is also unsure by about 0.2 eV (11 to 27%), from the choice of bonds. In films with a metal, a harder search moved values by up to 0.4 eV (about half their size), and a large molecule's typical ones by far more."], "members": [{"member": "B–C", "r²SCAN+rVV10": -2.08, "r²SCAN": -1.8, "rev-vdW-DF2": -1.83, "PBE0-D3(BJ)": -2.1}, {"member": "B–N", "r²SCAN+rVV10": -2.26, "r²SCAN": -1.96, "rev-vdW-DF2": -2.18, "PBE0-D3(BJ)": -2.25}, {"member": "Si–C", "note": "M and X stay bonded.", "r²SCAN+rVV10": -2.55, "r²SCAN": -2.28, "rev-vdW-DF2": -2.43, "PBE0-D3(BJ)": -2.65}, {"member": "Si–N", "r²SCAN+rVV10": -1.71, "r²SCAN": -1.48, "rev-vdW-DF2": -1.41, "PBE0-D3(BJ)": -1.77}], "agreement": {"margin": 0.1, "all methods": {"on_each_member's_sign": {"agree": 4, "disagree": 0}, "on_each_pair's_order": {"agree": 6, "disagree": 0}}, "r²SCAN against r²SCAN+rVV10": {"on_each_member's_sign": {"agree": 4, "disagree": 0}, "on_each_pair's_order": {"agree": 6, "disagree": 0}, "mean_difference": 0.27, "mean_absolute_difference_as_percent_of_the_mean_size": 12.6, "mean_absolute_difference_in_changes_between_members_as_percent_of_their_mean_size": 8.1}, "rev-vdW-DF2 against r²SCAN+rVV10": {"on_each_member's_sign": {"agree": 4, "disagree": 0}, "on_each_pair's_order": {"agree": 6, "disagree": 0}, "mean_difference": 0.187, "mean_absolute_difference_as_percent_of_the_mean_size": 8.7, "mean_absolute_difference_in_changes_between_members_as_percent_of_their_mean_size": 29.3}, "PBE0-D3(BJ) against r²SCAN+rVV10": {"on_each_member's_sign": {"agree": 4, "disagree": 0}, "on_each_pair's_order": {"agree": 6, "disagree": 0}, "mean_difference": -0.0425, "mean_absolute_difference_as_percent_of_the_mean_size": 2.2, "mean_absolute_difference_in_changes_between_members_as_percent_of_their_mean_size": 13.7}}}, {"quantity": "a typical top over the free gas, in eV", "methods_and_checks": ["Plane-wave PAW DFT in VASP 6.6.1, at Γ, in periodic amorphous cells with no surface, which a learned potential quenched or annealed and DFT relaxed. The learned potential PET-MAD searched the bonds, and r²SCAN+rVV10 repeated a few. The other methods are single points at its structures. A molecule H–Y splits across a bond M–X, to give M–Y and X–H. It reacts, with no second one to help it, and energies have no zero-point term. A top is a path's highest saddle, and its barrier counts from the lowest minimum found before it, inside the film. A lowest value is among the few bonds that DFT repeated, and a typical one is a mean over about three near the potential's median. Energies over the free gas include the strain of making room in a cell of fixed volume, which a surface would spare, and which can outweigh the bonds' own energies in a dense film or for a large molecule. At a metal, Y usually ends among several cations, of which M is only one and needn't be the nearest, so a film's different bonds can give much the same products. In a silicate X may have no second Si, so that the reaction there cuts no bridge between two Si. These reactions missed our thin check against measurements: the lowest energies of reaction were about 1.1 eV (530%) too low, the measured ones lay between our lowest and typical ones, and one of three orders was wrong. In small molecules all four functionals put such tops about 0.2 eV (15%) under CCSD(T)'s, so their agreement doesn't bound the error. A typical value is also unsure by about 0.2 eV (11 to 27%), from the choice of bonds. In films with a metal, a harder search moved values by up to 0.4 eV (about half their size), and a large molecule's typical ones by far more."], "members": [{"member": "B–C", "note": "It's over 3 bonds.", "r²SCAN+rVV10": 1.79, "r²SCAN": 2.08, "rev-vdW-DF2": 1.81, "PBE0-D3(BJ)": 1.75}, {"member": "B–N", "note": "It's over 3 bonds. M and X stay bonded at 2 of them.", "r²SCAN+rVV10": 1.64, "r²SCAN": 1.95, "rev-vdW-DF2": 1.68, "PBE0-D3(BJ)": 1.5}, {"member": "Si–C", "note": "It's over 3 bonds. The potential found a path of this reaction's own at only 5 of 24 random bonds. M and X stay bonded at 1 of them. A doubt at one of them: The path's stretches weren't all joined by saddles' own descents, so it may have a further hump. ", "r²SCAN+rVV10": 5.02, "r²SCAN": 5.31, "rev-vdW-DF2": 4.87, "PBE0-D3(BJ)": 4.91}, {"member": "Si–N", "note": "It's over 3 bonds. The potential found a path of this reaction's own at only 14 of 24 random bonds. M and X stay bonded at 3 of them.", "r²SCAN+rVV10": 3.49, "r²SCAN": 3.8, "rev-vdW-DF2": 3.4, "PBE0-D3(BJ)": 3.28}], "agreement": {"margin": 0.1, "all methods": {"on_each_member's_sign": {"agree": 4, "disagree": 0}, "on_each_pair's_order": {"agree": 6, "disagree": 0}}, "r²SCAN against r²SCAN+rVV10": {"on_each_member's_sign": {"agree": 4, "disagree": 0}, "on_each_pair's_order": {"agree": 6, "disagree": 0}, "mean_difference": 0.3, "mean_absolute_difference_as_percent_of_the_mean_size": 10.1, "mean_absolute_difference_in_changes_between_members_as_percent_of_their_mean_size": 0.7}, "rev-vdW-DF2 against r²SCAN+rVV10": {"on_each_member's_sign": {"agree": 4, "disagree": 0}, "on_each_pair's_order": {"agree": 6, "disagree": 0}, "mean_difference": -0.045, "mean_absolute_difference_as_percent_of_the_mean_size": 2.5, "mean_absolute_difference_in_changes_between_members_as_percent_of_their_mean_size": 5.7}, "PBE0-D3(BJ) against r²SCAN+rVV10": {"on_each_member's_sign": {"agree": 4, "disagree": 0}, "on_each_pair's_order": {"agree": 6, "disagree": 0}, "mean_difference": -0.125, "mean_absolute_difference_as_percent_of_the_mean_size": 4.2, "mean_absolute_difference_in_changes_between_members_as_percent_of_their_mean_size": 4.6}}}, {"quantity": "a typical barrier, in eV", "methods_and_checks": ["Plane-wave PAW DFT in VASP 6.6.1, at Γ, in periodic amorphous cells with no surface, which a learned potential quenched or annealed and DFT relaxed. The learned potential PET-MAD searched the bonds, and r²SCAN+rVV10 repeated a few. The other methods are single points at its structures. A molecule H–Y splits across a bond M–X, to give M–Y and X–H. It reacts, with no second one to help it, and energies have no zero-point term. A top is a path's highest saddle, and its barrier counts from the lowest minimum found before it, inside the film. A lowest value is among the few bonds that DFT repeated, and a typical one is a mean over about three near the potential's median. Energies over the free gas include the strain of making room in a cell of fixed volume, which a surface would spare, and which can outweigh the bonds' own energies in a dense film or for a large molecule. At a metal, Y usually ends among several cations, of which M is only one and needn't be the nearest, so a film's different bonds can give much the same products. In a silicate X may have no second Si, so that the reaction there cuts no bridge between two Si. These reactions missed our thin check against measurements: the lowest energies of reaction were about 1.1 eV (530%) too low, the measured ones lay between our lowest and typical ones, and one of three orders was wrong. In small molecules all four functionals put such tops about 0.2 eV (15%) under CCSD(T)'s, so their agreement doesn't bound the error. A typical value is also unsure by about 0.2 eV (11 to 27%), from the choice of bonds. In films with a metal, a harder search moved values by up to 0.4 eV (about half their size), and a large molecule's typical ones by far more."], "members": [{"member": "B–C", "note": "It's over 3 bonds.", "r²SCAN+rVV10": 2.96, "r²SCAN": 2.96, "rev-vdW-DF2": 2.9, "PBE0-D3(BJ)": 3.04}, {"member": "B–N", "note": "It's over 3 bonds. M and X stay bonded at 2 of them.", "r²SCAN+rVV10": 2.3, "r²SCAN": 2.3, "rev-vdW-DF2": 2.28, "PBE0-D3(BJ)": 2.32}, {"member": "Si–C", "note": "It's over 3 bonds. The potential found a path of this reaction's own at only 5 of 24 random bonds. M and X stay bonded at 1 of them. A doubt at one of them: The path's stretches weren't all joined by saddles' own descents, so it may have a further hump. ", "r²SCAN+rVV10": 2.8, "r²SCAN": 2.8, "rev-vdW-DF2": 2.71, "PBE0-D3(BJ)": 2.78}, {"member": "Si–N", "note": "It's over 3 bonds. The potential found a path of this reaction's own at only 14 of 24 random bonds. M and X stay bonded at 3 of them.", "r²SCAN+rVV10": 2.68, "r²SCAN": 2.7, "rev-vdW-DF2": 2.55, "PBE0-D3(BJ)": 2.6}], "agreement": {"margin": 0.1, "all methods": {"on_each_member's_sign": {"agree": 4, "disagree": 0}, "on_each_pair's_order": {"agree": 5, "disagree": 0, "too_close_to_tell": 1}}, "r²SCAN against r²SCAN+rVV10": {"on_each_member's_sign": {"agree": 4, "disagree": 0}, "on_each_pair's_order": {"agree": 5, "disagree": 0, "too_close_to_tell": 1}, "mean_difference": 0.005, "mean_absolute_difference_as_percent_of_the_mean_size": 0.2, "mean_absolute_difference_in_changes_between_members_as_percent_of_their_mean_size": 2.9}, "rev-vdW-DF2 against r²SCAN+rVV10": {"on_each_member's_sign": {"agree": 4, "disagree": 0}, "on_each_pair's_order": {"agree": 6, "disagree": 0}, "mean_difference": -0.075, "mean_absolute_difference_as_percent_of_the_mean_size": 2.8, "mean_absolute_difference_in_changes_between_members_as_percent_of_their_mean_size": 17.1}, "PBE0-D3(BJ) against r²SCAN+rVV10": {"on_each_member's_sign": {"agree": 4, "disagree": 0}, "on_each_pair's_order": {"agree": 6, "disagree": 0}, "mean_difference": 0.0, "mean_absolute_difference_as_percent_of_the_mean_size": 1.9, "mean_absolute_difference_in_changes_between_members_as_percent_of_their_mean_size": 24.8}}}, {"quantity": "a typical energy of reaction, in eV", "methods_and_checks": ["Plane-wave PAW DFT in VASP 6.6.1, at Γ, in periodic amorphous cells with no surface, which a learned potential quenched or annealed and DFT relaxed. The learned potential PET-MAD searched the bonds, and r²SCAN+rVV10 repeated a few. The other methods are single points at its structures. A molecule H–Y splits across a bond M–X, to give M–Y and X–H. It reacts, with no second one to help it, and energies have no zero-point term. A top is a path's highest saddle, and its barrier counts from the lowest minimum found before it, inside the film. A lowest value is among the few bonds that DFT repeated, and a typical one is a mean over about three near the potential's median. Energies over the free gas include the strain of making room in a cell of fixed volume, which a surface would spare, and which can outweigh the bonds' own energies in a dense film or for a large molecule. At a metal, Y usually ends among several cations, of which M is only one and needn't be the nearest, so a film's different bonds can give much the same products. In a silicate X may have no second Si, so that the reaction there cuts no bridge between two Si. These reactions missed our thin check against measurements: the lowest energies of reaction were about 1.1 eV (530%) too low, the measured ones lay between our lowest and typical ones, and one of three orders was wrong. In small molecules all four functionals put such tops about 0.2 eV (15%) under CCSD(T)'s, so their agreement doesn't bound the error. A typical value is also unsure by about 0.2 eV (11 to 27%), from the choice of bonds. In films with a metal, a harder search moved values by up to 0.4 eV (about half their size), and a large molecule's typical ones by far more."], "members": [{"member": "B–C", "note": "It's over 3 bonds.", "r²SCAN+rVV10": -0.18, "r²SCAN": 0.1, "rev-vdW-DF2": -0.06, "PBE0-D3(BJ)": -0.22}, {"member": "B–N", "note": "It's over 3 bonds. M and X stay bonded at 2 of them.", "r²SCAN+rVV10": 0.07, "r²SCAN": 0.38, "rev-vdW-DF2": 0.12, "PBE0-D3(BJ)": -0.13}, {"member": "Si–C", "note": "It's over 3 bonds. The potential found a path of this reaction's own at only 5 of 24 random bonds. M and X stay bonded at 1 of them.", "r²SCAN+rVV10": 3.11, "r²SCAN": 3.39, "rev-vdW-DF2": 3.13, "PBE0-D3(BJ)": 2.99}, {"member": "Si–N", "note": "It's over 3 bonds. The potential found a path of this reaction's own at only 14 of 24 random bonds. M and X stay bonded at 3 of them. ", "r²SCAN+rVV10": 2.68, "r²SCAN": 2.98, "rev-vdW-DF2": 2.61, "PBE0-D3(BJ)": 2.47}], "agreement": {"margin": 0.1, "all methods": {"on_each_member's_sign": {"agree": 2, "disagree": 1, "too_close_to_tell": 1}, "on_each_pair's_order": {"agree": 5, "disagree": 0, "too_close_to_tell": 1}}, "r²SCAN against r²SCAN+rVV10": {"on_each_member's_sign": {"agree": 2, "disagree": 0, "too_close_to_tell": 2}, "on_each_pair's_order": {"agree": 6, "disagree": 0}, "mean_difference": 0.293, "mean_absolute_difference_as_percent_of_the_mean_size": 19.4, "mean_absolute_difference_in_changes_between_members_as_percent_of_their_mean_size": 0.9}, "rev-vdW-DF2 against r²SCAN+rVV10": {"on_each_member's_sign": {"agree": 2, "disagree": 0, "too_close_to_tell": 2}, "on_each_pair's_order": {"agree": 6, "disagree": 0}, "mean_difference": 0.03, "mean_absolute_difference_as_percent_of_the_mean_size": 4.3, "mean_absolute_difference_in_changes_between_members_as_percent_of_their_mean_size": 4.8}, "PBE0-D3(BJ) against r²SCAN+rVV10": {"on_each_member's_sign": {"agree": 3, "disagree": 0, "too_close_to_tell": 1}, "on_each_pair's_order": {"agree": 5, "disagree": 0, "too_close_to_tell": 1}, "mean_difference": -0.142, "mean_absolute_difference_as_percent_of_the_mean_size": 9.4, "mean_absolute_difference_in_changes_between_members_as_percent_of_their_mean_size": 4.7}}}]}